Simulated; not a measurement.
{"formula": "MgAu14Ge", "space_group": "Amm2", "property": "plasma frequency and Fermi velocity", "method": {"name": "r²SCAN", "program": "The DFT code and BoltzTraP2 26.3.1", "known_error": "In our tests on 28 metals, its plasma frequencies missed the measured ones by 13% in the median and were mostly too high, most of all in the magnets Fe and FeSn, at 1.7 and 2.6 times the measured."}, "notes": ["BoltzTraP2 interpolated the bands from 6118 irreducible k-points. The sums over the Fermi surface are at 300 K, without spin–orbit coupling. The plasma frequency is Drude's, unscreened. All electrons are taken to have one mean free path λ, which isn't calculated. Correlations that make electrons heavier are left out."], "values": {"plasma_frequency_eV": 5.57, "rms_fermi_velocity_1e5_m_per_s": 8.26, "resistivity_times_mean_free_path_1e-16_ohm_m2": 14.1, "lowest_plasma_frequency_eV": 5.45, "highest_plasma_frequency_eV": 5.79, "resistivity_times_mean_free_path_along_best_axis_1e-16_ohm_m2": 13.5, "resistivity_times_mean_free_path_along_worst_axis_1e-16_ohm_m2": 14.7}, "structure": {"cell": {"a": 9.518, "b": 5.863, "c": 10.05}, "sites": [["Mg", "2a", 0, 0, 0], ["Au", "2b", 0.5, 0, 0.005], ["Au", "2b", 0.5, 0, 0.5052], ["Au", "4c", 0.2462, 0, 0.1703], ["Au", "4c", 0.2536, 0, 0.674], ["Au", "4d", 0, 0.2465, 0.746], ["Au", "4e", 0.5, 0.2472, 0.2566], ["Au", "8f", 0.2429, 0.2506, 0.4238], ["Ge", "2a", 0, 0, 0.4923]], "relaxed_in": "r²SCAN", "starting_structure": "a calculated one from the Alexandria database"}, "ground_state": {"method": "r²SCAN", "program": "dft", "energy_above_hull_meV_per_atom": 57, "magnetic_order": "none"}, "notes_on_the_results": {"notes": ["The plasma frequency is 5.79 eV along b, 5.48 along c and 5.45 along a, with a root mean square of 5.57. On their own k-mesh, these sums have 0.31 states per eV and atom at the Fermi level.", "The resistivity times λ is 13.5 × 10⁻¹⁶ Ω m² along b, 14.2 along a and 14.7 along c, with a harmonic mean of 14.1."]}, "run_times": {"this_property": ["r²SCAN single point with band energies, 24 runs (16 atoms, 180 k-points): from 22 s (bands at 154 k-points) to 4.3 min (bands at 611 k-points) on 16 vCPUs, summing to 59 min.", "BoltzTraP2, band interpolation and Boltzmann transport, 5 runs (16 atoms, 6 bands): from 4 s (60 irreducible k-points) to 30 s (2,272 irreducible k-points) on 4 vCPUs (Intel Xeon), summing to 62 s.", "BoltzTraP2, band interpolation and Boltzmann transport (16 atoms, 6 bands, 6,118 irreducible k-points): 1.8 min on 32 vCPUs (Intel Xeon).", "Together these used 17 vCPU-hours."]}}